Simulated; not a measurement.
{"formula": "Rb3Ca2BiO6", "space_group": "C2/m", "property": "effective masses", "method": {"name": "r²SCAN without spin–orbit coupling or phonons, as the bare bands' conductivity masses, averaged over each edge's carriers at 300 K", "program": "The DFT code and BoltzTraP2 26.3.1", "known_error": "We have no test on bands as narrow as its holes', whose masses depend strongly on the functional, and whose real carriers often hop as small polarons, while in our tests the electrons' masses of 12 semiconductors were 8% off HSE06's."}, "notes": ["A carrier's mass is the harmonic mean over directions.", "The distance to the next band is the least at one k-point, among the states within 0.1 eV of the edge.", "Spin–orbit coupling on its heavy atoms can change the masses markedly.", "Coordinates of k are in the reciprocal axes of the conventional cell.", "The remaining notes are on the crystal's structure and ground state.", "The gap in r²SCAN is typically 20 to 30% too narrow, by our tests."], "values": {"electron_mass_mₑ": 0.6, "electron_masses_by_direction_mₑ": {"at 15° from a": 0.53, "along b": 0.6, "at 15° from the normal to the ab plane": 0.69}, "electron_density_of_states_mass_mₑ": 0.57, "effective_density_of_conduction_states_at_300_K_per_cm3": 1.1e+19, "conduction_bottom_at": "Γ", "distance_to_the_next_conduction_band_eV": 3.18, "hole_mass_mₑ": 3.5, "hole_masses_by_direction_mₑ": {"at 7° from [101]": 2.8, "along [10−1]": 3.8, "along b": 4.2}, "hole_density_of_states_mass_mₑ": 5.7, "effective_density_of_valence_states_at_300_K_per_cm3": 3.4e+20, "valence_top_at": "near k = (0.17, 1, 0.29)", "distance_to_the_next_valence_band_eV": 0.0}, "structure": {"cell": {"a": 6.015, "b": 10.414, "c": 6.765, "beta": 107.23}, "sites": [["Rb", "2a", 0, 0, 0], ["Rb", "4g", 0, 0.3283, 0], ["Ca", "4h", 0, 0.1664, 0.5], ["Bi", "2d", 0, 0.5, 0.5], ["O", "4i", 0.2586, 0, 0.6822], ["O", "8j", 0.2116, 0.3486, 0.6793]], "relaxed_in": "r²SCAN", "starting_structure": "a calculated one from the Alexandria database"}, "ground_state": {"method": "r²SCAN", "program": "dft", "energy_above_hull_meV_per_atom": 0, "magnetic_order": "none"}, "run_times": {"this_property": ["r²SCAN single point with band energies, 5 runs (12 atoms, 48 k-points): from 5 s (bands at 88 k-points) to 12 s (bands at 320 k-points) on 16 vCPUs, summing to 41 s.", "r²SCAN single point with band energies (12 atoms, 48 k-points, bands at 1 k-point): 11 s on 4 vCPUs (Intel Xeon).", "BoltzTraP2, band interpolation and Boltzmann transport (12 atoms, 7 bands, 488 irreducible k-points): 10 s on 4 vCPUs (AMD EPYC).", "Together these used 12 vCPU-minutes."]}}